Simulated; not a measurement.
{"formula": "SrHf(PO4)2", "space_group": "C2/m", "property": "elastic stiffness", "method": {"name": "r²SCAN, from the stresses under strains of about 1% with the atoms relaxed, at 0 K", "program": "dft", "known_error": "In our tests of r²SCAN on semiconductors and insulators without moments, the bulk modulus was typically 6% from the measured one (167 crystals), and the shear modulus 4%, mostly too high (57)."}, "notes": ["The constants are the independent ones, in Voigt's notation, with x along a and y in the plane of a and b.", "The first three moduli are a polycrystal's, as Hill's means of Reuss's and Voigt's bounds, and they give the sound speeds and the Debye temperature. The hydrostatic bulk modulus is a single crystal's, in the limit of zero pressure. The minimum conductivity is Cahill's estimate of what vibrations alone would carry in the same solid fully disordered, at high temperature, and isn't the crystal's.", "An elastically stable crystal can still have unstable vibrations.", "The values leave out spin–orbit coupling.", "The remaining notes are on the crystal's structure and ground state.", "The gap in r²SCAN is typically 20 to 30% too narrow, by our tests."], "structure": {"cell": {"a": 8.315, "b": 5.318, "c": 7.528, "beta": 92.39}, "sites": [["Sr", "2a", 0, 0, 0], ["Hf", "2c", 0, 0, 0.5], ["P", "4i", 0.3636, 0, 0.7277], ["O", "4i", 0.2358, 0, 0.575], ["O", "4i", 0.2985, 0, 0.9111], ["O", "8j", 0.0304, 0.2625, 0.2977]], "relaxed_in": "r²SCAN", "starting_structure": "a calculated one, made by putting other elements into a structure from the Materials Project or the Crystallography Open Database and relaxing it with the learned potential PET-OMat"}, "values": {"bulk_modulus_GPa": 68.1, "shear_modulus_GPa": 43.9, "young_modulus_GPa": 108, "poisson_ratio": 0.23, "elastically_stable": true, "elastic_constants_GPa": {"C11": 91.6, "C12": 48.9, "C13": 28.4, "C22": 210, "C23": 59.5, "C33": 118, "C44": 59.8, "C55": 38.2, "C66": 42.9, "C15": -16.0, "C25": -23.7, "C35": -9.8, "C46": -17.8}, "density_g_per_cm3": 4.55, "hydrostatic_bulk_modulus_GPa": 59.2, "bulk_modulus_bounds_GPa": [59.2, 77.0], "shear_modulus_bounds_GPa": [40.7, 47.0], "universal_anisotropy_index": 1.1, "bulk_over_shear_modulus": 1.55, "young_moduli_along_x_y_z_GPa": [75.3, 161, 98.7], "linear_compressibilities_along_x_y_z_per_TPa": [9.33, 1.64, 5.93], "longitudinal_sound_speed_km_per_s": 5.27, "transverse_sound_speed_km_per_s": 3.1, "mean_sound_speed_km_per_s": 3.44, "debye_temperature_K": 426, "minimum_lattice_thermal_conductivity_W_per_m_K": 1.1}, "ground_state": {"method": "r²SCAN", "program": "dft", "energy_above_hull_meV_per_atom": 9, "magnetic_order": "none"}, "run_times": {"this_property": ["r²SCAN relaxation in a fixed cell for the elastic constants, 9 runs (12 atoms, 120 k-points): from 9 s (6 steps) to 20 s (5 steps) on 16 vCPUs (AMD EPYC), summing to 2.0 min."]}}